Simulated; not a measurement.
{"formula": "PbP7", "space_group": "P2_1/c", "property": "Seebeck coefficient against doping and temperature", "of": {"carriers": "electrons"}, "method": {"name": "Boltzmann equation at a constant relaxation time, on r²SCAN's bands with spin–orbit coupling", "program": "The DFT code and BoltzTraP2 26.3.1", "known_error": "In our tests on 18 doped crystals with gaps under 1 eV in r²SCAN, it missed 76 measured coefficients by 24 μV/K in the median, and nine in ten by under 100. Our checks add no k-points between the lines that a note describes, so a value can occasionally be off by several times what they show, above all where many bands cross near an edge, as in a supercell."}, "notes": ["Each mass is that of one parabolic band with as many electrons and the same conductivity or Seebeck coefficient. Those are of the electrons alone, and count the undoped crystal's own among them.", "The values without an axis are for grains of all orientations side by side. In so low a symmetry the axes are the conductivity's principal ones, which are found anew at each doping and temperature.", "While one sign of carrier conducts, the coefficient depends on how the relaxation time changes with energy, and not on its length. The second set of values has scattering in proportion to the density of states, which in doped crystals missed measurements by more, nearly always falling short, and sometimes had the wrong sign.", "The highest power factor is sought among the dopings of 10¹⁷ to 10²¹ per cm³ that give the coefficient the carriers' own sign, and leave the Fermi level within 0.5 eV of the gap.", "Doping only moves the Fermi level in the static crystal's bands, which is crude at 10²¹ per cm³. Phonon drag and polarons are left out, and whether the crystal can be so doped or so heated isn't calculated.", "The remaining notes are on the crystal's structure and ground state.", "With spin–orbit coupling a gap in r²SCAN is usually too narrow, so it needn't be nearer the real one than the gap without."], "caution": "Some of these results are doubtful; see the notes after them.", "values": {"net_doping_per_cm3": [1e+18, 1e+19, 1e+20, 1e+21], "seebeck_coefficient_microvolt_per_K": {"300 K": [-548, -352, -176, -46], "600 K": [-649, -453, -260, -95], "900 K": [-107, -489, -311, -131]}, "seebeck_coefficient_with_scattering_by_density_of_states_microvolt_per_K": {"300 K": [-466, -270, -97, -7], "600 K": [-570, -376, -186, -40], "900 K": [238, -393, -243, -75]}, "seebeck_coefficient_by_axis_microvolt_per_K": {"best conducting": {"300 K": [-536, -340, -167, -49], "600 K": [-644, -447, -256, -96], "900 K": [343, -499, -309, -132]}, "second": {"300 K": [-559, -363, -186, -38], "600 K": [-648, -455, -261, -77], "900 K": [-431, -433, -327, -149]}, "third": {"300 K": [-586, -388, -194, -47], "600 K": [-666, -468, -273, -112], "900 K": [-528, -520, -299, -109]}}, "conductivity_over_relaxation_time_1e18_per_ohm_m_s": {"300 K": [0.034, 0.34, 3.0, 18], "600 K": [0.024, 0.24, 2.2, 16], "900 K": [0.041, 0.18, 1.7, 14]}, "conductivity_over_relaxation_time_by_axis_1e18_per_ohm_m_s": {"best conducting": {"300 K": [0.067, 0.66, 5.7, 31], "600 K": [0.044, 0.43, 4.1, 28], "900 K": [0.054, 0.33, 3.1, 24]}, "second": {"300 K": [0.019, 0.19, 1.8, 13], "600 K": [0.015, 0.15, 1.4, 9.8], "900 K": [0.053, 0.11, 1.0, 8.8]}, "third": {"300 K": [0.016, 0.16, 1.6, 9.8], "600 K": [0.013, 0.13, 1.3, 9.6], "900 K": [0.016, 0.11, 1.0, 7.8]}}, "undoped_seebeck_coefficient_microvolt_per_K": {"600 K": 323, "900 K": 280}, "undoped_seebeck_coefficient_with_scattering_by_density_of_states_microvolt_per_K": {"600 K": 605, "900 K": 454}, "undoped_seebeck_coefficient_by_axis_microvolt_per_K": {"best conducting": {"600 K": 714, "900 K": 541}, "second": {"600 K": -183, "900 K": -106}, "third": {"600 K": -327, "900 K": -274}}, "undoped_conductivity_over_relaxation_time_1e18_per_ohm_m_s": {"600 K": 0.0014, "900 K": 0.046}, "undoped_conductivity_over_relaxation_time_by_axis_1e18_per_ohm_m_s": {"best conducting": {"600 K": 0.0024, "900 K": 0.084}, "second": {"600 K": 0.0014, "900 K": 0.041}, "third": {"600 K": 0.00038, "900 K": 0.011}}, "undoped_carriers_of_each_sign_per_cm3": {"600 K": 1.8e+16, "900 K": 6.8e+17}, "fermi_level_above_the_conduction_band_bottom_eV": {"300 K": [-0.1, -0.04, 0.03, 0.16], "600 K": [-0.27, -0.15, -0.03, 0.14], "900 K": [-0.44, -0.29, -0.1, 0.11]}, "conductivity_mass_in_electron_masses": {"300 K": [0.82, 0.83, 0.93, 1.6], "600 K": [1.2, 1.2, 1.3, 1.8], "900 K": [1.6, 1.6, 1.6, 2.1]}, "seebeck_mass_in_electron_masses": {"300 K": [1.5, 1.5, 1.7, 1.5], "600 K": [1.7, 1.7, 1.7, 1.7], "900 K": [1.7, 1.7, 1.7, 1.7]}, "highest_power_factor_over_relaxation_time_1e10_W_per_m_K2_s": {"300 K": 9.6, "600 K": 19, "900 K": 25}, "doping_at_that_power_factor_per_cm3": {"300 K": 2e+20, "600 K": 3e+20, "900 K": 5e+20}, "seebeck_coefficient_at_that_power_factor_microvolt_per_K": {"300 K": -148, "600 K": -171, "900 K": -176}, "gap_of_these_bands_eV": 0.89}, "structure": {"cell": {"a": 9.772, "b": 6.874, "c": 12.757, "beta": 122.73}, "sites": [["Pb", "4e", 0.1979, 0.0182, 0.4368], ["P", "4e", 0.0397, 0.098, 0.8213], ["P", "4e", 0.0507, 0.0857, 0.0868], ["P", "4e", 0.2648, 0.571, 0.4032], ["P", "4e", 0.2954, 0.5499, 0.6882], ["P", "4e", 0.3616, 0.0694, 0.8002], ["P", "4e", 0.4004, 0.0845, 0.0878], ["P", "4e", 0.4134, 0.1215, 0.361]], "relaxed_in": "r²SCAN", "starting_structure": "a calculated one from the Materials Project"}, "ground_state": {"method": "r²SCAN", "program": "dft", "energy_above_hull_meV_per_atom": 0, "magnetic_order": "none"}, "notes_on_the_results": {"notes": ["The undoped crystal's own electrons and holes change the coefficient by 10 μV/K or more up to 10¹⁹ per cm³ at 900 K, and the second set's often at heavier doping and lower temperature too. Those values hang on the gap, and on giving electrons and holes the same relaxation time. r²SCAN usually makes a gap too narrow. HSE06 gives these bands a gap of 1.21 eV.", "The bands have a gap of 0.89 eV, against a gap of 1.00 eV without spin–orbit coupling.", "Within 0.3 eV of their bottom, the conduction bands have minima at Γ (one valley), at a point near k = (0, 0.3, 0) (2 valleys, 0.03 eV higher), at a point near k = (0, 0.17, 0) (2 valleys, 0.17 eV higher), at Γ (one valley, 0.22 eV higher) and further off at other points. Here k is in the reciprocal axes of the conventional cell. Valleys with a barrier of under 15 meV between them count as one. Where two bands cross, the interpolation can make the crossing look like a valley.", "The sums count the calculated bands' states within 1.2 eV of the band edges, with BoltzTraP2's limit on the Fermi function's argument (fd._FD_XMAX) set to 60. For the second set, our script finds the mean squared velocity at each energy in bins of 0.005 meV, on up to eight randomly shifted k-meshes.", "BoltzTraP2 interpolated the bands from 527 k-points that symmetry leaves distinct, and misses further points near the edges by about 1 meV. The crystal's lattice planes lie up to 10.7 Å apart, so each k-point near a band edge was put on a line of 12 across the zone, at right angles to those planes. As a check, the sums were repeated with lines of half as many, and with a Fourier series that is smoother from one line to the next, each time with other random shifts. That changes the given tables of Seebeck coefficients and conductivities by 2% or less, with a coefficient's size taken as at least 86 μV/K and at most 500.", "The undoped values hang on the gap, and the coefficient above all on the assumption that electrons and holes have the same relaxation time. At 600 K they hold only for a perfect crystal, since a real one's defects can outnumber so few carriers. At 300 K so few carriers cross the gap that they aren't given.", "The remaining notes are on the crystal's structure and ground state.", "Another structure of this formula, one built by analogy in space group P1, is large and not calculated here, and lies about 8 meV per atom below the crystal by learned potentials' estimate. That is too little for an estimate to count, so the energy above the hull may be too low. The estimate rests on a structure that a learned potential relaxed, and DFT didn't.", "Spin–orbit coupling narrows the gap in r²SCAN little, if at all. In our tests on such compounds of Pb, Bi or Po, that gap was typically 20 to 30% narrower than HSE06's, which may itself be too wide."]}, "run_times": {"this_property": ["r²SCAN+SOC single point with band energies, 4 runs (32 atoms, 18 k-points): from 74 s (bands at 21 k-points) to 4.5 min (bands at 134 k-points) on 16 vCPUs (Intel Xeon), summing to 11 min.", "r²SCAN+SOC single point with band energies, 2 runs (32 atoms, 18 k-points): 2.4 min (bands at 113 k-points) and 2.8 min (bands at 114 k-points) on 16 vCPUs (Intel Xeon).", "BoltzTraP2, band interpolation and Boltzmann transport, 3 runs (32 atoms, 19 bands): from 12 s (527 irreducible k-points) to 14 s (437 irreducible k-points) on 4 vCPUs (AMD EPYC), summing to 39 s.", "BoltzTraP2, band interpolation and search for valleys (32 atoms, 19 bands, 306 irreducible k-points): 2 s on 4 vCPUs (Intel Xeon).", "Together these used 4.4 vCPU-hours."]}}